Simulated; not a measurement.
{"formula": "C5H6ClCrNO3", "space_group": "Cc", "property": "electric field gradients and quadrupole couplings", "method": {"name": "r²SCAN+rVV10", "program": "dft", "known_error": "In our tests on 74 crystals, 83 quadrupole couplings of various elements lay typically 10% from the measured ones, and within 25% four times in five, though small ones can be far off."}, "notes": ["The gradients are for atoms at rest. Vzz is the tensor's principal value of largest size. A coupling is the size of eQVzz/h, for the isotope's tabulated quadrupole moment Q (Stone, IAEA, INDC(NDS)-0833, 2021). A site's number counts its element's sites in the structure's order.", "Our tests had no ²H, and no ¹⁴N in a molecule. Where water or a CH₃, NH₃ or NH₄ group turns, a measured coupling is an average, and can be far smaller.", "The remaining notes are on the crystal's structure and ground state.", "In a crystal of molecules, the gap in r²SCAN+rVV10 was typically 35 to 45% narrower than by G₀W₀ in our tests."], "caution": "Some of these results are doubtful; see the notes after them.", "values": {"sites": {"N": {"Vzz_1e21_V_per_m2": 1.76, "asymmetry": 0.08, "isotope": "14N", "quadrupole_coupling_size_MHz": 0.87, "highest_NQR_line_MHz": 0.67}, "H1": {"Vzz_1e21_V_per_m2": 2.58, "asymmetry": 0.16, "isotope": "2H", "quadrupole_coupling_size_MHz": 0.178, "highest_NQR_line_MHz": 0.141}, "H2": {"Vzz_1e21_V_per_m2": 2.75, "asymmetry": 0.07, "isotope": "2H", "quadrupole_coupling_size_MHz": 0.19, "highest_NQR_line_MHz": 0.146}, "H3": {"Vzz_1e21_V_per_m2": 2.74, "asymmetry": 0.06, "isotope": "2H", "quadrupole_coupling_size_MHz": 0.189, "highest_NQR_line_MHz": 0.145}, "H4": {"Vzz_1e21_V_per_m2": 2.72, "asymmetry": 0.02, "isotope": "2H", "quadrupole_coupling_size_MHz": 0.188, "highest_NQR_line_MHz": 0.142}, "H5": {"Vzz_1e21_V_per_m2": 2.72, "asymmetry": 0.08, "isotope": "2H", "quadrupole_coupling_size_MHz": 0.188, "highest_NQR_line_MHz": 0.145}, "H6": {"Vzz_1e21_V_per_m2": 2.74, "asymmetry": 0.05, "isotope": "2H", "quadrupole_coupling_size_MHz": 0.189, "highest_NQR_line_MHz": 0.145}, "Cr": {"Vzz_1e21_V_per_m2": 6.19, "asymmetry": 0.12, "isotope": "53Cr", "quadrupole_coupling_size_MHz": 22.4, "highest_NQR_line_MHz": 11.3}, "C1": {"Vzz_1e21_V_per_m2": -3.58, "asymmetry": 0.82}, "C2": {"Vzz_1e21_V_per_m2": 3.31, "asymmetry": 0.18}, "C3": {"Vzz_1e21_V_per_m2": 4.53, "asymmetry": 0.09}, "C4": {"Vzz_1e21_V_per_m2": -3.59, "asymmetry": 0.73}, "C5": {"Vzz_1e21_V_per_m2": 3.36, "asymmetry": 0.25}, "O1": {"Vzz_1e21_V_per_m2": -5.39, "asymmetry": 0.76, "isotope": "17O", "quadrupole_coupling_size_MHz": 3.34, "highest_NQR_line_MHz": 0.918}, "O2": {"Vzz_1e21_V_per_m2": -5.44, "asymmetry": 0.84, "isotope": "17O", "quadrupole_coupling_size_MHz": 3.37, "highest_NQR_line_MHz": 0.915}, "O3": {"Vzz_1e21_V_per_m2": -5.53, "asymmetry": 0.77, "isotope": "17O", "quadrupole_coupling_size_MHz": 3.43, "highest_NQR_line_MHz": 0.941}, "Cl": {"Vzz_1e21_V_per_m2": 15.3, "asymmetry": 0.02, "Vzz_axis": "towards a neighbouring Cr", "isotope": "35Cl", "quadrupole_coupling_size_MHz": 30.2, "highest_NQR_line_MHz": 15.1}}}, "structure": {"cell": {"a": 7.136, "b": 8.403, "c": 12.977, "beta": 95.41}, "sites": [["N", "4a", 0.0031, 0.0949, -0.0003], ["H", "4a", 0.0582, 0.1647, 0.9442], ["H", "4a", 0.0669, 0.1126, 0.4245], ["H", "4a", 0.2915, 0.3557, 0.7155], ["H", "4a", 0.2942, 0.3468, 0.2055], ["H", "4a", 0.4322, 0.2014, 0.5756], ["H", "4a", 0.4314, 0.2155, 0.0562], ["Cr", "4a", 0.0184, 0.4871, 0.8641], ["C", "4a", 0.0048, 0.0638, 0.4905], ["C", "4a", 0.3504, 0.4172, 0.6526], ["C", "4a", 0.3522, 0.4175, 0.1462], ["C", "4a", 0.428, 0.3299, 0.5774], ["C", "4a", 0.4298, 0.3436, 0.0643], ["O", "4a", 0.132, 0.3211, 0.8652], ["O", "4a", 0.1586, 0.3655, 0.3611], ["O", "4a", 0.4011, -0.0015, 0.9626], ["Cl", "4a", 0.3234, 0.0057, 0.2257]], "relaxed_in": "r²SCAN+rVV10", "starting_structure": "a measured one from the Crystallography Open Database"}, "ground_state": {"method": "r²SCAN+rVV10", "program": "dft", "energy_above_hull_meV_per_atom": 337, "magnetic_order": "none"}, "notes_on_the_results": {"notes": ["Among the atoms of Cl, Vzz lies along 2 different directions.", "By Löwdin's projections, Cl's p orbital along the axis of Vzz holds 1.64 electrons, and the two across it 1.89 each on average. These counts move charge from anions to cations, so they compare only between sites with like neighbours, and to about 0.03 electron. In our tests such counts followed large changes of a gradient, but not always those of about 10%.", "Where the asymmetry is near 1, Vzz's sign and axis say little."]}, "run_times": {"this_property": ["r²SCAN+rVV10 single point with electric field gradients (34 atoms, 96 k-points): 20 s on 16 vCPUs (AMD EPYC).", "r²SCAN+rVV10 single point (34 atoms, 96 k-points): 27 s on 16 vCPUs (AMD EPYC).", "Together these used 13 vCPU-minutes."]}}